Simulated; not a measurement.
{"formula": "KMnInCl4", "space_group": "P2_1/m", "property": "magnetic ground state among collinear orders", "method": {"name": "r²SCAN+U+rVV10 (U = 1.7 eV on Mn)", "program": "dft", "known_error": "On oxides and halides with a U in our tests, it told rightly whether a magnet has a net moment or is an antiferromagnet in 158 of 184, missed measured ordered moments by 0.3 μB on average, and gave an order to 10 of 11 that really have none. Its competing phases and elements may have used any of our builds. Put on one zero, their energies agreed within 0.13 meV per atom in nine of ten, but about one magnetic run in fifty ended in another state."}, "notes": ["The moments are spins alone, and a site's is that within a sphere whose radius is about 0.4 of its atom's shortest bond.", "A label such as Cl1 counts that element's sites, in the structure's order.", "In our tests on five chlorides and bromides, the gap in r²SCAN with a U was up to 1.5 eV too narrow."], "caution": "Some of these results are doubtful; see the notes after them.", "structure": {"cell": {"a": 7.05, "b": 6.963, "c": 8.68, "beta": 109.01}, "sites": [["K", "2e", 0.2152, 0.25, 0.0486], ["Mn", "2e", 0.7794, 0.25, 0.2087], ["In", "2e", 0.2751, 0.25, 0.5642], ["Cl", "2e", 0.5745, 0.25, 0.374], ["Cl", "2e", 0.5936, 0.25, 0.9288], ["Cl", "4f", -0.0129, 0.4949, 0.7369]], "relaxed_in": "r²SCAN+U+rVV10 (U = 1.7 eV on Mn)", "starting_structure": "a calculated one from the Alexandria database"}, "values": {"magnetic_order": "antiferromagnetic", "kind_of_order_is_decided_in_this_method": true, "net_moment_μB_per_formula_unit": 0.0, "site_moments_μB": {"Mn": [4.29, -4.29], "Cl1": [0.03, -0.03], "Cl2": [0.04, -0.04], "Cl3": [0.04, -0.04]}, "list_of_orders": [{"order": "the ground state's order (spins opposed in half of the Mn–Mn pairs at 5.61 Å, half at 6.09 Å and all at 7.05 Å)", "energy_meV_per_magnetic_atom": -0.8}, {"order": "spins opposed in half of the Mn–Mn pairs at 5.61 Å, half at 6.09 Å and none at 7.05 Å", "energy_meV_per_magnetic_atom": -0.7}, {"order": "spins opposed in all of the Mn–Mn pairs at 5.61 Å, none at 6.09 Å and all at 7.05 Å", "energy_meV_per_magnetic_atom": -0.7}, {"order": "spins opposed in all of the Mn–Mn pairs at 5.61 Å, all at 6.09 Å and all at 7.05 Å", "energy_meV_per_magnetic_atom": -0.7}, {"order": "parallel spins", "energy_meV_per_magnetic_atom": 0}]}, "ground_state": {"method": "r²SCAN+U+rVV10", "program": "dft", "energy_above_hull_meV_per_atom": 80}, "notes_on_the_results": {"notes": ["By their coarse meshes of k-points, the list's energies can be several meV off.", "The lowest orders that were compared lie within 1 meV per magnetic atom of each other, so in this method the crystal would order only below about 10 K, if at all, unless other pairs of spins couple more strongly.", "Spins are opposed in half of the Mn–Mn pairs at 5.61 Å and in half at 6.09 Å. The spins form alternating (110) layers, 4.8 Å apart.", "This is the lowest state found from ten collinear starts. The list's distances and energies, per Mn, are from rougher runs with fewer k-points, on the structure relaxed from parallel spins. With the full k-points, and relaxed only where that promised a gain, this state lies 0.8 meV per Mn below parallel spins. Relaxing this order promised next to no gain, so its structure is the one to which the parallel start relaxed. The list leaves out further states, from −0.6 up."]}}